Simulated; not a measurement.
{"step": "SiCl2F* → SiClF* + Cl*", "face": "NiSi(111)", "about": "Part of a network of reactions for the thermal atomic layer deposition of NiSi on itself. The slab was cut from the crystal at rev-vdW-DF2's lattice (a = 5.156, b = 3.364, c = 5.600 Å), and is 8.2 Å thick, with its lowest 57% of atoms held and Ni and Si outermost. In rev-vdW-DF2 it had the lowest surface energy, by only 1 to 3%, of 39 endings of 9 low-index faces that aren't polar, each in its smallest cell, at chemical potentials midway between those of the film's equilibria with its two neighbouring solids. In rev-vdW-DF2's tests of this slab with Cl, CO and an adatom, a finer k-mesh than the energies' moved an energy of adsorption by up to 0.01 eV (0.8%), a wider cell (where the site was the same) by 0.009 eV (0.7%), and more held layers by 0.03 eV (2.3%), where the percentages are of those energies' mean size.", "method": "Plane-wave PAW DFT in our DFT code. rev-vdW-DF2 made the structures and vibrations, from starts that learned potentials proposed, and r²SCAN+rVV10, optB88-vdW and RPBE are single points on those structures. optB88-vdW is close kin to rev-vdW-DF2, so their agreement shows little, and RPBE has no dispersion, so it binds large fragments too weakly. A star marks what is adsorbed. Each fragment is alone in its cell on a clean face, where a film that grows is crowded and rough. Energies are electronic, with no zero-point energy unless they say so. The slab is Ni42Si48, with its lowest 51 atoms held, in a cell of 1.16 nm² by 25 Å, with a dipole correction. Its k-mesh is 2×2 shifted for structures and 3×3 shifted for energies, which are extrapolated from a Gaussian smearing of 0.2 eV. Each energy had a search for lower electronic states. rev-vdW-DF2's also tested for a magnet, and the other methods have spin only where it found one. Wavenumbers are with the slab held still, so by the reduced mass the stretch of a bond to one of its atoms is too low, by up to about half where that atom is much the lighter. Reactants and products are each at their lowest found, and apart, from runs that aren't among those timed here. Atoms count as bonded within 1.22 times the sum of their covalent radii plus 0.1 Å, and hollows of different stacking aren't told apart.", "search": "The learned potential PET-MAD began 18 scans and 40 guesses with the bonds half made, and refined the lowest, which it also tried at 24 other places. Another learned potential climbed from 32 copies of the lowest tops. DFT tried 3 of the lowest paths, and a lower one may exist. Moves between sites and conformers are taken to be faster than the step. One calculator jumped between all these structures, which is the likely cause of any warning on its trajectory's energy.", "known_errors": ["Against 15 barriers of small molecules on Ru, Rh, Ir and NiAl, derived from measurements (three are those of functionals that match molecular beams, one of them RPBE), the mean absolute error was 0.41 eV (46% of the mean size) in rev-vdW-DF2, 0.50 (55%) in r²SCAN+rVV10, 0.35 (39%) in optB88-vdW and 0.16 (18%) in RPBE. On average rev-vdW-DF2 put the 7 from the gas 0.56 eV (77%) too low, the 5 splittings on the surface 0.29 eV (31%) too low and the 3 recombinations 0.28 eV (22%) too high. In rev-vdW-DF2, 29 differences between them of over 0.2 eV (0.87 on average) were 58% off, and 86% had the right sign. So rev-vdW-DF2 missed our pass mark (0.2 eV and 25%, with differences under 50% off and 85% right in sign). RPBE met it. Trends between faces are barely tested. No measured case had a halogen, a precursor or a large ligand, or was on Mo or a silicide.", "A random 162 steps were searched again on PET-MAD alone, about three times as hard and from another seed. In rev-vdW-DF2 its top was over 0.1 eV lower (about 14% of a typical barrier) in 24, and that much higher in 11. Only 10 of the lower ones were converged saddles that lead to the products, and those were at most 0.5 eV lower.", "As a test of the program alone, VASP made r²SCAN+rVV10 single points on the same structures for 1099 steps of smaller fragments without spin. Its barriers differed from our DFT code's by a mean 0.004 eV (0.6% of their mean size), and by at most 0.03."], "outcome": "The top is a saddle that was converged on DFT's forces, with a negative curvature along its mode. DFT relaxations from its two sides gave the structures before and after it. Those could stop at 0.05 eV/Å, so either may be a shelf and no true minimum.", "top_above_the_reactants_eV": {"rev-vdW-DF2": 0.21, "r²SCAN+rVV10": 0.23, "optB88-vdW": 0.27, "RPBE": 0.37, "range": "0.16 eV, 59% of their mean size (0.06 eV without RPBE)"}, "reaction_energy_eV": {"rev-vdW-DF2": -0.55, "r²SCAN+rVV10": -0.61, "optB88-vdW": -0.5, "RPBE": -0.47, "range": "0.14 eV, 26% of their mean size (0.11 eV without RPBE)", "signs": "agree"}, "rates": {"about": "By transition-state theory, at kT/h over the highest in free energy of the top and the two sides, with no tunnelling, diffusion or count of equivalent paths. Where two fragments meet, a constant is per site, and is to be multiplied by both coverages. The adsorbate's atoms vibrate harmonically on a rigid slab, with imaginary modes and those under 50 cm⁻¹ raised to that, which understates the entropy of what is loosely bound.", "°C": [200, 300, 400], "forward": {"rev-vdW-DF2_zero_point_change_to_the_top_eV": -0.02, "rev-vdW-DF2_prefactor_over_the_top_at_300_°C_per_s": "4.0e+12", "log10_rate_constant_per_s": {"rev-vdW-DF2": [10.6, 10.9, 11.2], "r²SCAN+rVV10": [10.4, 10.8, 11.1], "optB88-vdW": [9.9, 10.4, 10.8], "RPBE": [8.9, 9.6, 10.1], "range": [1.7, 1.3, 1.1], "range_without_RPBE": [0.7, 0.5, 0.4]}}, "backward": {"rev-vdW-DF2_zero_point_change_to_the_top_eV": -0.01, "rev-vdW-DF2_prefactor_over_the_top_at_300_°C_per_s": "4.2e+12", "log10_rate_constant_per_s": {"rev-vdW-DF2": [4.6, 6.0, 7.0], "r²SCAN+rVV10": [3.7, 5.3, 6.4], "optB88-vdW": [4.5, 5.9, 6.9], "RPBE": [3.8, 5.4, 6.5], "range": [0.9, 0.7, 0.6], "range_without_RPBE": [0.9, 0.7, 0.6]}}}, "in_rev-vdW-DF2": {"apart": {"SiCl2F*": "Si to 1 Si", "Cl*": "Cl to 1 Si", "SiClF*": "Si to 2 Si"}, "along_the_path": {"before": {"eV_against_the_top_on_the_structures_mesh": -0.13, "parting_Si2–Cl4_Å": 2.33, "bonded": "Si to 1 Ni and 1 Si; Cl to 1 Si"}, "top": {"eV_against_the_top_on_the_structures_mesh": 0.0, "parting_Si2–Cl4_Å": 3.07, "bonded": "Si to 1 Ni; Cl to 1 Si"}, "after": {"eV_against_the_top_on_the_structures_mesh": -0.29, "parting_Si2–Cl4_Å": 3.97, "bonded": "Si to 1 Ni and 1 Si; Cl to 1 Si"}}, "at_the_top": {"bonds_to_the_slab_Å": {"Si2–Ni(s)": [2.13], "Cl4–Si(s)": [2.15]}, "own_bonds_Å": {"F1–Si2": 1.6, "Si2–Cl3": 2.06}, "bader_charge_e": -0.48, "bader_charges_e": {"F1": -0.85, "Si2": 1.82, "Cl3": -0.72, "Cl4": -0.73}, "work_function_eV": {"clean": 4.92, "with_it": 5.07}, "d_band_centre_of_the_bonded_atoms_when_clean_eV": -2.02, "largest_move_of_a_slab_atom_Å": 0.14, "wavenumbers_cm-1": "43i 29 54 80 87 125 168 185 291 299 556 843", "structure_Å": "F1 0.00 0.00 2.74; Si2 -1.19 -0.70 1.91; Cl3 -2.04 -1.96 3.30; Cl4 -2.71 1.96 2.10; Ni(s) -1.50 -0.56 -0.18; Si(s) -2.14 1.72 0.05"}}, "run_times": ["a search for a fragment's poses with the learned potential PET-MAD (94 atoms): 634 s on 16 vCPUs (AMD EPYC).", "a search for a step's saddles with the learned potential PET-MAD (94 atoms): 1,558 s on 16 vCPUs (AMD EPYC).", "rev-vdW-DF2 search for a saddle and its ends in our DFT code, with the learned potential PET-MAD choosing the steps (94 atoms): 1,060 s on 16 vCPUs (AMD EPYC).", "rev-vdW-DF2 relaxation of a slab in our DFT code (90 atoms): 40 s on 16 vCPUs (AMD EPYC).", "rev-vdW-DF2 single point on a slab in our DFT code, with a search for lower electronic states, 3 runs (90 to 94 atoms): 27 to 347 s each on 16 vCPUs (AMD EPYC).", "r²SCAN+rVV10 single point on a slab in our DFT code, with a search for lower electronic states, 2 runs (90 to 94 atoms): 126 to 211 s each on 16 vCPUs (AMD EPYC).", "optB88-vdW single point on a slab in our DFT code, with a search for lower electronic states, 2 runs (90 to 94 atoms): 44 to 71 s each on 16 vCPUs (AMD EPYC).", "RPBE single point on a slab in our DFT code, with a search for lower electronic states, 2 runs (90 to 94 atoms): 29 to 60 s each on 16 vCPUs (AMD EPYC).", "searches for saddles and their ends with a learned potential, and not DFT (94 atoms): 19 s on one shared H100.", "rev-vdW-DF2 force constants of an adsorbate by finite differences in our DFT code (94 atoms): 446 s on 16 vCPUs (AMD EPYC)."]}